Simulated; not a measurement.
{"material": "amorphous Nb₀.₆Zr₀.₄O₁.₆₇N₀.₄₂ on 4H-SiC", "family": "amorphous insulators on GaN and silicon carbide", "design": {"channel": "4H-SiC", "host": "Nb", "guest": "Zr", "share": 0.4, "nitrogen": 0.2}, "what": "one cell of amorphous Nb₀.₆Zr₀.₄O₁.₆₇N₀.₄₂", "formula": "Nb20Zr13N14O55", "method": "Quenched from the melt with the learned potential PET-MAD, which also gave the vibrations, and relaxed with its cell in r²SCAN (our DFT code). The gap with vibrations is from one snapshot, so its difference from the gap at rest is noisy. A gap is at Γ. It passes over one filled level for every 20 anions, and up to as many empty ones that are spread over fewer than ten atoms. The optical permittivity is from r²SCAN in VASP.", "check_against_measurements": {"summary": "Barriers for holes were compared with 18 photoemission values from three groups, mostly of simple oxides on GaN. A change of insulator within one group's values was 0.63 eV off, against 1.03 eV for predicting no change, but among the metal oxides alone it was hardly better than predicting no change. Barriers for electrons failed the same check (1.6 eV off, no better than no change), and oxynitrides, the interface's own dipole and the other properties are unchecked.", "properties": {"barrier for holes": {"bar": "missed, with an error in a change of 0.63 eV, where 0.5 was allowed and predicting no change gives 1.03", "least_change_taken_as_resolved": "0.65 eV"}}, "failed": {"barrier for electrons": "an error in a change of 1.63 eV, against a bar of 0.50 and 1.60 for predicting no change"}}, "known_limit": "Against 12 measured cases on GaN and SiC, ten of this method's conduction edges were within about 0.8 eV, as often high as low. MgO's was about 3 eV too low, and that of an oxide of Al and Ti 1.5 eV too high. So a change in the barrier for electrons between insulators was no better than predicting none.", "caveats": ["By our own rule, a cell is partly crystallised if its cations' strongest Bragg peak is over half a perfect crystal's. Glassy ones have 0.15 to 0.4 of it, and some lie between.", "The hybrid's gaps of these glasses can miss those of real films by about 2 eV either way. Silica's is 9.9 eV against a measured 8.9 (Afanas'ev and Stesmans, 2000), and MgO's barriers on GaN are 2.3 eV for holes and 0.1 for electrons, against a measured 1.2 and 2.8 (Supardan and colleagues, 2019)."], "quench_ps": 13.8, "partly_crystallised": false, "gap_ev": {"r2scan": 2.916, "hse06": 3.758, "dielectric_dependent_pbe0": 4.228, "dielectric_dependent_pbe0_with_vibrations": 4.049}, "cations": {"Nb": {"anions_around": 5.65, "median_bond_angstrom": 1.99}, "Zr": {"anions_around": 5.923, "median_bond_angstrom": 2.12}}, "largest_force_left_ev_angstrom": 0.029, "structure_from_learned_potential": {"lattice_angstrom": [[11.697, 0.0, 0.0], [0.0, 11.697, 0.0], [0.0, 0.0, 11.697]], "sites_fractional": [["O", 0.7377, 0.4452, 0.1304], ["O", 0.3541, 0.2973, 0.4883], ["O", 0.654, 0.7649, 0.1452], ["N", 0.5887, 0.8327, 0.5535], ["Zr", 0.652, 0.3149, 0.2367], ["O", 0.3651, 0.2391, 0.9782], ["N", 0.5145, 0.3403, 0.6596], ["O", 0.6745, 0.7898, 0.8021], ["O", 0.9326, 0.2997, 0.4878], ["Zr", 0.1213, 0.5149, 0.5782], ["Nb", 0.1164, 0.331, 0.1117], ["Nb", 0.856, 0.9855, 0.7179], ["O", 0.0607, 0.4958, 0.7471], ["O", 0.157, 0.3371, 0.6092], ["Nb", 0.0978, 0.8616, 0.8825], ["O", 0.4617, 0.0642, 0.0944], ["O", 0.5154, 0.7404, 0.9575], ["Nb", 0.9138, 0.4378, 0.8181], ["Zr", 0.3069, 0.0111, 0.7206], ["O", 0.8346, 0.907, 0.5509], ["O", 0.3014, 0.5124, 0.6219], ["O", 0.6022, 0.4902, 0.8176], ["O", 0.2408, 0.932, 0.8551], ["O", 0.7508, 0.4252, 0.526], ["Nb", 0.7763, 0.2542, 0.5006], ["O", 0.5561, 0.078, 0.5128], ["Nb", 0.3258, 0.3915, 0.9682], ["Nb", 0.8763, 0.5392, 0.0897], ["O", 0.0558, 0.8697, 0.493], ["N", 0.6049, 0.2873, 0.0605], ["O", 0.8423, 0.8009, 0.9654], ["O", 0.9956, 0.063, 0.314], ["N", 0.4465, 0.7017, 0.7207], ["N", 0.0288, 0.9567, 0.9897], ["Zr", 0.7717, 0.7877, 0.2532], ["Nb", 0.0459, 0.7693, 0.6183], ["O", 0.837, 0.5014, 0.3472], ["Nb", 0.6748, 0.9552, 0.5043], ["Nb", 0.8698, 0.9535, 0.0129], ["Zr", 0.9673, 0.0152, 0.4801], ["O", 0.6336, 0.2687, 0.416], ["O", 0.9756, 0.2822, 0.7768], ["Nb", 0.957, 0.3977, 0.3369], ["N", 0.9855, 0.8649, 0.7445], ["O", 0.595, 0.1529, 0.8656], ["Zr", 0.4606, 0.196, 0.4131], ["Zr", 0.1512, 0.1446, 0.3256], ["Nb", 0.6922, 0.5459, 0.4227], ["Zr", 0.6112, 0.0985, 0.0325], ["O", 0.8243, 0.2715, 0.293], ["N", 0.7993, 0.3466, 0.9182], ["O", 0.6791, 0.9405, 0.9999], ["O", 0.714, 0.2528, 0.6497], ["O", 0.4768, 0.9735, 0.7493], ["N", 0.9532, 0.5437, 0.9431], ["O", 0.6914, 0.0124, 0.6764], ["O", 0.3263, 0.1166, 0.3265], ["O", 0.6038, 0.4798, 0.3164], ["N", 0.9306, 0.0998, 0.6362], ["N", 0.8198, 0.1252, 0.072], ["O", 0.476, 0.2719, 0.2599], ["O", 0.1873, 0.1653, 0.1525], ["Zr", 0.3629, 0.1897, 0.1487], ["Nb", 0.6527, 0.4152, 0.9868], ["O", 0.098, 0.2992, 0.296], ["Zr", 0.8095, 0.0839, 0.2559], ["N", 0.858, 0.0575, 0.8632], ["O", 0.2862, 0.3613, 0.1378], ["O", 0.1901, 0.6747, 0.5225], ["O", 0.859, 0.9266, 0.1805], ["O", 0.8817, 0.6704, 0.1754], ["O", 0.1107, 0.1236, 0.5011], ["O", 0.7264, 0.6976, 0.3927], ["O", 0.6527, 0.1321, 0.2204], ["O", 0.8039, 0.4911, 0.7255], ["O", 0.7154, 0.6035, 0.988], ["O", 0.9761, 0.6359, 0.5892], ["O", 0.4787, 0.4669, 0.9924], ["O", 0.3088, 0.5693, 0.8952], ["O", 0.2955, 0.8735, 0.6159], ["Nb", 0.067, 0.2079, 0.6535], ["Nb", 0.8833, 0.2029, 0.9458], ["O", 0.3831, 0.1627, 0.6778], ["N", 0.9855, 0.4349, 0.1672], ["O", 0.7145, 0.9331, 0.3438], ["N", 0.1669, 0.7114, 0.7412], ["Nb", 0.6773, 0.7635, 0.9811], ["O", 0.1166, 0.7287, 0.9694], ["Nb", 0.6444, 0.4404, 0.6641], ["Nb", 0.2951, 0.7123, 0.6448], ["Zr", 0.1323, 0.5785, 0.8889], ["Nb", 0.3522, 0.3521, 0.6466], ["N", 0.1575, 0.4239, 0.9815], ["O", 0.162, 0.1186, 0.7341], ["O", 0.5981, 0.5587, 0.5682], ["O", 0.0244, 0.2378, 0.0135], ["Nb", 0.5525, 0.8304, 0.7105], ["O", 0.0605, 0.4814, 0.4242], ["O", 0.8013, 0.1001, 0.4423], ["Zr", 0.5619, 0.1469, 0.7058], ["Zr", 0.4728, 0.6053, 0.8728], ["O", 0.3156, 0.3599, 0.803]]}, "structure_after_r2scan": {"lattice_angstrom": [[11.565, 0.113, 0.042], [0.113, 11.673, 0.041], [0.042, 0.041, 11.846]], "sites_fractional": [["O", 0.7442, 0.46, 0.1205], ["O", 0.343, 0.2965, 0.4882], ["O", 0.6423, 0.771, 0.1345], ["N", 0.5885, 0.8341, 0.5604], ["Zr", 0.6569, 0.3194, 0.2381], ["O", 0.3635, 0.236, 0.9829], ["N", 0.5132, 0.3366, 0.6455], ["O", 0.69, 0.8064, 0.791], ["O", 0.9379, 0.2917, 0.4886], ["Zr", 0.1187, 0.5134, 0.5852], ["Nb", 0.1259, 0.3297, 0.1158], ["Nb", 0.8524, 0.9846, 0.7184], ["O", 0.0595, 0.4953, 0.7551], ["O", 0.1511, 0.3362, 0.6149], ["Nb", 0.0977, 0.8596, 0.8828], ["O", 0.4727, 0.0699, 0.0982], ["O", 0.5078, 0.7798, 0.9145], ["Nb", 0.913, 0.4363, 0.8225], ["Zr", 0.3067, 0.0041, 0.7201], ["O", 0.8353, 0.9051, 0.5534], ["O", 0.2981, 0.5097, 0.6234], ["O", 0.5965, 0.4735, 0.812], ["O", 0.2421, 0.9275, 0.8544], ["O", 0.7583, 0.422, 0.5221], ["Nb", 0.7792, 0.2492, 0.5042], ["O", 0.5522, 0.0777, 0.5122], ["Nb", 0.3299, 0.3888, 0.9632], ["Nb", 0.8905, 0.5372, 0.1054], ["O", 0.0635, 0.8714, 0.5023], ["N", 0.6063, 0.2985, 0.0667], ["O", 0.8319, 0.797, 0.966], ["O", 0.9977, 0.0541, 0.315], ["N", 0.4565, 0.6857, 0.7183], ["N", 0.026, 0.9571, 0.9883], ["Zr", 0.76, 0.7886, 0.2456], ["Nb", 0.0503, 0.7677, 0.6234], ["O", 0.838, 0.501, 0.3375], ["Nb", 0.6734, 0.9531, 0.5052], ["Nb", 0.8665, 0.9503, 0.0097], ["Zr", 0.9674, 0.0122, 0.4812], ["O", 0.6388, 0.2677, 0.4173], ["O", 0.9771, 0.2799, 0.7784], ["Nb", 0.9615, 0.3934, 0.3437], ["N", 0.9882, 0.8669, 0.7491], ["O", 0.5906, 0.1627, 0.8633], ["Zr", 0.4622, 0.2013, 0.4169], ["Zr", 0.1546, 0.1357, 0.3259], ["Nb", 0.6933, 0.5445, 0.4202], ["Zr", 0.6164, 0.1135, 0.0281], ["O", 0.8313, 0.2723, 0.291], ["N", 0.7966, 0.3375, 0.9149], ["O", 0.6733, 0.9496, 0.9938], ["O", 0.7147, 0.2553, 0.6513], ["O", 0.4788, 0.9762, 0.7487], ["N", 0.9414, 0.5384, 0.9503], ["O", 0.6909, 0.0204, 0.6711], ["O", 0.3333, 0.1182, 0.3282], ["O", 0.6038, 0.4787, 0.3171], ["N", 0.9229, 0.1024, 0.6329], ["N", 0.8223, 0.1228, 0.0689], ["O", 0.4798, 0.276, 0.2651], ["O", 0.1921, 0.1632, 0.1558], ["Zr", 0.3694, 0.192, 0.1557], ["Nb", 0.6552, 0.4194, 0.9815], ["O", 0.0985, 0.2915, 0.3], ["Zr", 0.813, 0.0813, 0.2542], ["N", 0.8564, 0.0564, 0.8599], ["O", 0.2899, 0.3602, 0.142], ["O", 0.1872, 0.6752, 0.5318], ["O", 0.8524, 0.9242, 0.1754], ["O", 0.8808, 0.6772, 0.1771], ["O", 0.1103, 0.1208, 0.4992], ["O", 0.7171, 0.6965, 0.3843], ["O", 0.6584, 0.1388, 0.2196], ["O", 0.8034, 0.4878, 0.7264], ["O", 0.6498, 0.6124, 0.9684], ["O", 0.9745, 0.6375, 0.5977], ["O", 0.4776, 0.4657, 0.9915], ["O", 0.3118, 0.5764, 0.9013], ["O", 0.3085, 0.8628, 0.6222], ["Nb", 0.0617, 0.2043, 0.6504], ["Nb", 0.891, 0.1993, 0.9444], ["O", 0.3768, 0.1641, 0.6807], ["N", 0.0028, 0.4398, 0.179], ["O", 0.7136, 0.932, 0.3449], ["N", 0.1706, 0.7109, 0.7476], ["Nb", 0.6631, 0.7796, 0.9727], ["O", 0.1052, 0.7258, 0.9711], ["Nb", 0.6466, 0.4348, 0.6604], ["Nb", 0.3011, 0.6995, 0.6505], ["Zr", 0.1351, 0.579, 0.8921], ["Nb", 0.3509, 0.3428, 0.6453], ["N", 0.1622, 0.4246, 0.9846], ["O", 0.1562, 0.1088, 0.7271], ["O", 0.6002, 0.5542, 0.5639], ["O", 0.0269, 0.2445, 0.0166], ["Nb", 0.5512, 0.8259, 0.7168], ["O", 0.0579, 0.4785, 0.4328], ["O", 0.8021, 0.0984, 0.438], ["Zr", 0.5594, 0.1473, 0.706], ["Zr", 0.4813, 0.6104, 0.8801], ["O", 0.3206, 0.3636, 0.8038]]}, "run_times": ["r²SCAN and HSE06 on the channel's crystal in our DFT code (8 atoms): 8 s on 16 vCPUs (Intel Xeon).", "melt, quench and vibrations of the glass with PET-MAD, 6 runs (102 atoms): 4,141 to 4,294 s each on 4 vCPUs (AMD EPYC).", "r²SCAN relaxation of the glass in our DFT code, 6 runs (102 atoms): 240 to 1,020 s each on 16 vCPUs (Intel Xeon).", "levels of the glass in our DFT code, once with HSE06 and twice with dielectric-dependent PBE0, 6 runs (102 atoms): 253 to 1,214 s each on 16 vCPUs (AMD EPYC, Intel Xeon).", "melt and quench of the insulator on the channel with PET-MAD, 10 runs (272 atoms): 1,066 to 2,393 s each on 16 vCPUs (AMD EPYC, Intel Xeon).", "r²SCAN relaxation of the stack in our DFT code, 10 runs (368 atoms): 177 to 637 s each on 16 vCPUs (AMD EPYC, Intel Xeon)."]}